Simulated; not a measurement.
{"material": "amorphous La₄₃Al₂₂Hf₁₈Zr₁₇ oxynitride with 46% N", "nominal_atomic_percent": {"Al": 9.31, "Hf": 7.62, "La": 18.21, "N": 26.52, "O": 31.14, "Zr": 7.2}, "how_its_cells_were_made": "The learned potential PET-MAD-S 1.6 cooled 6 melts of about 99 atoms (starting temperature 3800 to 4400 K) at 83 to 98 K/ps, with its pressure corrected to DFT's, to 45% of their starting temperature, and then to 300 K in a few ps. VASP, in r²SCAN+rVV10 without spin, then relaxed each glass's atoms and volume at 0 K. Springs kept the hot anions from pairing. So fast a quench leaves more disorder than a real glass has, and the composition may really crystallise or unmix.", "cell": "Number 5 of 6. One cell's values scatter about the glass's.", "atoms_in_the_cell": {"Al": 9, "Hf": 8, "La": 18, "N": 27, "O": 30, "Zr": 7}, "structure": {"method": "A learned potential's quench, last relaxed in r²SCAN+rVV10 by our DFT code.", "cubic_cell_side_angstrom": 11.577, "positions_angstrom": {"Al": [[10.92, 3.88, 10.54], [4.28, 10.43, 0.3], [7.84, 11.54, 2.74], [7.86, 0.31, 7.91], [3.04, 6.14, 1.73], [7.15, 9.19, 0.68], [10.8, 7.43, 6.6], [6.92, 6.34, 10.47], [2.45, 10.57, 9.55]], "Hf": [[10.43, 10.58, 10.71], [7.73, 6.29, 6.07], [0.22, 5.81, 0.9], [9.72, 7.41, 3.54], [1.07, 1.92, 5.4], [1.32, 1.13, 11.04], [1.64, 9.03, 0.45], [5.96, 2.21, 2.36]], "La": [[2.01, 4.1, 8.06], [7.15, 0.67, 11.05], [4.29, 0.53, 4.74], [1.8, 6.22, 4.76], [0.1, 10.94, 3.09], [6.16, 6.0, 2.38], [10.08, 2.22, 2.04], [4.24, 7.2, 7.27], [6.97, 9.39, 4.74], [7.7, 8.74, 8.46], [3.31, 8.9, 3.54], [7.21, 3.57, 8.29], [1.71, 10.11, 6.66], [10.66, 1.64, 8.28], [4.63, 3.96, 5.17], [2.18, 3.07, 2.31], [7.91, 2.12, 5.02], [4.21, 7.38, 10.84]], "N": [[7.83, 6.97, 4.12], [8.01, 1.38, 1.59], [8.82, 9.59, 11.43], [11.14, 5.78, 10.49], [2.86, 1.97, 6.47], [11.33, 0.3, 0.55], [4.27, 5.23, 0.75], [4.11, 2.36, 3.32], [6.99, 7.31, 0.48], [3.93, 6.52, 3.34], [11.36, 8.75, 10.73], [8.97, 4.63, 6.72], [0.16, 6.27, 7.77], [3.64, 8.93, 1.08], [5.96, 10.29, 11.35], [10.25, 6.88, 1.62], [2.59, 8.15, 5.87], [9.47, 3.64, 9.43], [10.85, 6.48, 4.94], [11.36, 0.39, 6.08], [1.86, 6.97, 0.3], [5.54, 2.2, 0.34], [2.44, 8.76, 9.44], [6.44, 0.65, 3.73], [9.08, 7.3, 7.31], [2.7, 11.15, 11.27], [8.06, 10.55, 6.7]], "O": [[0.56, 2.74, 9.83], [6.39, 0.95, 8.69], [11.3, 3.75, 0.72], [2.79, 5.97, 9.26], [9.08, 11.47, 9.25], [0.77, 11.48, 9.41], [8.53, 1.76, 7.24], [1.09, 9.08, 2.33], [6.16, 5.11, 6.62], [2.1, 10.98, 4.45], [5.68, 2.13, 6.35], [1.57, 5.33, 2.37], [6.47, 7.9, 6.57], [7.46, 9.84, 2.34], [11.12, 9.17, 6.65], [5.96, 7.33, 9.27], [4.87, 9.87, 4.85], [0.65, 1.6, 3.35], [1.1, 3.89, 4.69], [6.26, 4.72, 10.21], [3.44, 11.26, 8.25], [9.98, 9.28, 4.13], [2.61, 2.59, 0.07], [8.56, 6.67, 9.86], [4.06, 3.01, 9.02], [0.07, 3.13, 6.81], [9.74, 3.33, 4.09], [9.25, 0.2, 3.9], [3.19, 5.27, 6.43], [6.58, 3.79, 3.45]], "Zr": [[4.5, 3.62, 11.07], [9.91, 10.6, 5.76], [9.59, 7.66, 11.41], [10.61, 4.43, 5.47], [9.86, 5.62, 8.55], [4.38, 1.45, 7.87], [1.11, 7.12, 9.56]]}}, "density": {"method": "The volume that VASP's r²SCAN+rVV10 gave after the learned potential's quench.", "known_error": "It was 4% from the measured density (root mean square) in 45 oxide glasses and dense films.", "g_per_cm3": 6.07}, "thermal_conductivity": {"method": "Calculated by the harmonic theory of Allen and Feldman, in r²SCAN+rVV10 without spin, by our plane-wave PAW DFT code. That relaxed the cell's atoms again at its volume, to 0.003 eV/Å, and found its force constants by perturbation theory, at 500 eV and Γ. They were interpolated to 4×4×4 wavevectors, with the long-ranged forces of the Born charges. A mode's diffusivity sums its couplings to the others by the heat flux, and we gave that sum's delta function a Gaussian's standard deviation of 1 meV, which is four spacings of the lower half of the modes. The modes have Bose–Einstein statistics, and the structure is frozen at every temperature. Anharmonicity, the long free paths of sound waves, any electrons' heat and a film's interfaces are left out.", "known_error": "It usually reads low, and it failed its check on films. For about 55 bulk oxide glasses at room temperature, it gave a median 0.8 of the measured value, and 0.65 to 1.1 for eight in ten. About a quarter of those were measured as diffusivities, which we multiplied by our own heat capacities. For 19 oxide and nitride films the median was 0.8 too, but that range was 0.5 to 1.6, and it predicted the changes between one laboratory's films no better than assuming none. In–Zn and In–Ga–Zn oxides read 0.45 to 0.75, and no oxide of Hf or Zr could be checked. Other temperatures are nearly unchecked, and the cold values can be much lower still, as Si₃N₄'s was at 100 K.", "at_300_k_w_per_m_k": 0.663, "along_x_y_and_z_at_300_k_w_per_m_k": [0.663, 0.681, 0.645], "by_temperature_w_per_m_k": {"100 K": 0.358, "150 K": 0.475, "200 K": 0.56, "250 K": 0.62, "300 K": 0.663, "400 K": 0.716, "500 K": 0.746, "600 K": 0.763}}, "dielectric_response": {"method": "Perturbation theory in r²SCAN+rVV10 by our DFT code, on a shifted 2×2×2 mesh, with the ions' part from the harmonic modes at Γ. One soft mode can dominate that part in a cell.", "known_error": "These weren't themselves checked against measurements. In 356 oxide cells both constants were a median 2% above those of a method in VASP, whose static constant erred by about 25% against measured oxides. That one was 1.6 to 1.8 times too high for five of nine films with much La or Zr, and only 0.4 to 0.6 of the four highest measured constants, those of Nb₂O₅, SrTa₂O₆, LaLuO₃ and a bismuth borate.", "electronic_dielectric_constant": 5.15, "static_dielectric_constant": 21.7, "mean_born_charges_e": {"Al": 2.53, "Hf": 4.15, "La": 4.09, "N": -3.07, "O": -2.6, "Zr": 4.47}}, "run_times": ["r²SCAN+rVV10 relaxation, perturbation theory with a field and Allen–Feldman sums in our DFT code (99 atoms): 734 s on 16 vCPUs (AMD EPYC)."]}